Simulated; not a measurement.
{"formula": "Rb2VBrCl6", "space_group": "C2", "property": "magnetic ground state among collinear orders", "method": {"name": "r²SCAN+rVV10", "program": "dft", "known_error": "On insulators without a U in our tests, it told rightly whether a magnet has a net moment or is an antiferromagnet in 124 of 135, missed measured ordered moments by 0.4 μB on average, and gave an order to 9 of 22 that really have none. Its competing phases and elements may have used any of our builds. Put on one zero, their energies agreed within 0.13 meV per atom in nine of ten, but about one magnetic run in fifty ended in another state."}, "notes": ["The moments are spins alone, and a site's is that within a sphere whose radius is about 0.4 of its atom's shortest bond.", "A label such as Cl2 counts that element's sites, in the structure's order.", "Without a U, the gap in r²SCAN+rVV10 of a compound with moments on an open d shell can be several times too narrow."], "caution": "Some of these results are doubtful; see the notes after them.", "values": {"magnetic_order": "antiferromagnetic", "kind_of_order_is_decided_in_this_method": true, "net_moment_μB_per_formula_unit": 0.0, "site_moments_μB": {"V": [1.61, -1.61], "Cl2": [0.03, -0.03]}, "list_of_orders": [{"order": "the ground state's order (spins opposed in none of the V–V pairs at 6.83 Å and all at 7.38 Å)", "energy_meV_per_magnetic_atom": -7.7}, {"order": "spins opposed in half of the V–V pairs at 6.83 Å and all at 7.38 Å", "energy_meV_per_magnetic_atom": -7.4}, {"order": "spins opposed in all of the V–V pairs at 6.83 Å and all at 7.38 Å", "energy_meV_per_magnetic_atom": -7.3}, {"order": "parallel spins", "energy_meV_per_magnetic_atom": 0}]}, "structure": {"cell": {"a": 11.769, "b": 6.936, "c": 7.381, "beta": 112.18}, "sites": [["Rb", "4c", 0.2045, 0, 0.2552], ["V", "2a", 0, 0.5281, 0], ["Br", "2b", 0, 0.2633, 0.5], ["Cl", "4c", 0.0692, 0.7533, 0.8345], ["Cl", "4c", 0.0756, 0.264, 0.8544], ["Cl", "4c", 0.191, 0.5065, 0.2633]], "relaxed_in": "r²SCAN+rVV10", "starting_structure": "a calculated one from the Alexandria database"}, "ground_state": {"method": "r²SCAN+rVV10", "program": "dft", "energy_above_hull_meV_per_atom": 85}, "notes_on_the_results": {"notes": ["By their coarse meshes of k-points, the list's energies can be several meV off.", "Spins are parallel out to 6.94 Å, and opposed in all of the V–V pairs at 7.38 Å and in all at 8.27 Å. The spins form alternating (001) layers, 6.8 Å apart. With its spins parallel, the net moment is 2.00 μB per formula unit, which counts the spin outside the spheres too.", "This is the lowest state found from 17 collinear starts. The list's distances and energies, per V, are from rougher runs with fewer k-points, on one structure close to the final one. With the two compared states relaxed and with the full k-points, this state lies 7.7 meV per V below parallel spins. The list leaves out further states, from +0.3 up."]}}